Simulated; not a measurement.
{"material": "amorphous AlPrO₃ on GaN", "family": "amorphous insulators on GaN and silicon carbide", "design": {"channel": "GaN", "host": "Al", "guest": "Pr", "share": 0.5, "nitrogen": 0}, "what": "one periodic stack of amorphous AlPrO₃ and GaN(0001), with two interfaces", "formula": "Al22Ga120Pr22H18N120O75", "method": "Quenched from the melt with the learned potential PET-MAD, and partly relaxed in r²SCAN (our DFT code) with the channel's inner planes held. The barriers use this stack's line-up, HSE06 edges for the channel, and dielectric-dependent PBE0 edges for the vibrating glass. The channel is two mirrored halves, whose backs are capped with hydrogen and face each other across a gap.", "check_against_measurements": {"summary": "Barriers for holes were compared with 18 photoemission values from three groups, mostly of simple oxides on GaN. A change of insulator within one group's values was 0.63 eV off, against 1.03 eV for predicting no change, but among the metal oxides alone it was hardly better than predicting no change. Barriers for electrons failed the same check (1.6 eV off, no better than no change), and oxynitrides, the interface's own dipole and the other properties are unchecked.", "properties": {"barrier for holes": {"bar": "missed, with an error in a change of 0.63 eV, where 0.5 was allowed and predicting no change gives 1.03", "least_change_taken_as_resolved": "0.65 eV"}}, "failed": {"barrier for electrons": "an error in a change of 1.63 eV, against a bar of 0.50 and 1.60 for predicting no change"}}, "known_limit": "Against 12 measured cases on GaN and SiC, ten of this method's conduction edges were within about 0.8 eV, as often high as low. MgO's was about 3 eV too low, and that of an oxide of Al and Ti 1.5 eV too high. So a change in the barrier for electrons between insulators was no better than predicting none. Where our DFT code holds a lanthanide's 4f shell in the core, it uses pslibrary's PAW files with an added f projector. That projector was set by agreement with VASP, so a repeat in VASP isn't wholly independent.", "caveats": ["The learned potential treated Pr as La. DFT has Pr with its 4f shell in the core, so the edges leave out any 4f levels.", "By our own rule, a cell is partly crystallised if its cations' strongest Bragg peak is over half a perfect crystal's. Glassy ones have 0.15 to 0.4 of it, and some lie between.", "The hybrid's gaps of these glasses can miss those of real films by about 2 eV either way. Silica's is 9.9 eV against a measured 8.9 (Afanas'ev and Stesmans, 2000), and MgO's barriers on GaN are 2.3 eV for holes and 0.1 for electrons, against a measured 1.2 and 2.8 (Supardan and colleagues, 2019)."], "against_photoemission": "This very pair wasn't compared. In the check's Al₂O₃ on GaN, the insulator's conduction edge over the channel's valence edge is 0.13 eV above the median of 3 series of measurements (whose values span 0.8 eV), and the barrier for holes is within 0.1 eV of the median of 2 series of measurements (whose values span 0.8 eV). In the check's Al₀.₆₄Ti₀.₃₆O₁.₆₈ on GaN, the insulator's conduction edge over the channel's valence edge is 1.55 eV above one group's measured value, and the barrier for holes is 0.66 eV above one group's measured value. This design may miss by another amount.", "quench_ps": 13.8, "partly_crystallised": false, "strongest_bragg_peak_of_the_cations": 0.207, "barriers_ev": {"electrons": 1.791, "holes": 1.027}, "r2scan_gap_at_one_k_point_ev": 2.347, "largest_force_left_ev_angstrom": 0.127, "structure_from_learned_potential": {"lattice_angstrom": [[9.567, 5.524, 0.0], [-9.567, 5.524, 0.0], [0.0, 0.0, 46.412]], "sites_fractional": [["Ga", 0.9982, 0.498, 0.6019], ["Ga", 0.1713, 0.8338, 0.6052], ["Ga", 0.0059, 0.9962, 0.608], ["Ga", 0.1598, 0.3258, 0.6029], ["Ga", 0.3306, 0.6581, 0.6071], ["Ga", 0.3431, 0.1863, 0.6035], ["Ga", 0.4848, 0.4778, 0.604], ["Ga", 0.668, 0.8348, 0.6054], ["Ga", 0.4978, 0.9959, 0.6017], ["Ga", 0.6673, 0.3312, 0.6003], ["Ga", 0.8326, 0.6626, 0.6067], ["Ga", 0.8295, 0.1606, 0.6048], ["N", 0.1696, 0.6645, 0.5914], ["N", 0.3334, 0.0076, 0.5919], ["N", 0.1665, 0.1631, 0.5908], ["N", 0.3285, 0.495, 0.5909], ["N", 0.4953, 0.8237, 0.5912], ["N", 0.5074, 0.3334, 0.5864], ["N", 0.6588, 0.658, 0.5943], ["N", 0.84, 0.999, 0.5916], ["N", 0.6656, 0.1612, 0.5893], ["N", 0.8353, 0.5019, 0.5896], ["N", 0.0004, 0.8286, 0.592], ["N", 0.9936, 0.3281, 0.5898], ["Ga", 0.1679, 0.6667, 0.5488], ["Ga", 0.3329, 0.0015, 0.5489], ["Ga", 0.1659, 0.1652, 0.5487], ["Ga", 0.3329, 0.5001, 0.5486], ["Ga", 0.4992, 0.8307, 0.5487], ["Ga", 0.5004, 0.3332, 0.5461], ["Ga", 0.6658, 0.6652, 0.5499], ["Ga", 0.8353, 0.0004, 0.5492], ["Ga", 0.6672, 0.166, 0.5477], ["Ga", 0.834, 0.5014, 0.5479], ["Ga", 0.9999, 0.833, 0.5496], ["Ga", 0.9987, 0.3321, 0.5481], ["N", 0.0, 0.5, 0.5348], ["N", 0.1667, 0.8333, 0.5348], ["N", 0.0, 0.0, 0.5348], ["N", 0.1667, 0.3333, 0.5348], ["N", 0.3333, 0.6667, 0.5348], ["N", 0.3333, 0.1667, 0.5348], ["N", 0.5, 0.5, 0.5348], ["N", 0.6667, 0.8333, 0.5348], ["N", 0.5, 0.0, 0.5348], ["N", 0.6667, 0.3333, 0.5348], ["N", 0.8333, 0.6667, 0.5348], ["N", 0.8333, 0.1667, 0.5348], ["Ga", 0.0, 0.5, 0.4926], ["Ga", 0.1667, 0.8333, 0.4926], ["Ga", 0.0, 0.0, 0.4926], ["Ga", 0.1667, 0.3333, 0.4926], ["Ga", 0.3333, 0.6667, 0.4926], ["Ga", 0.3333, 0.1667, 0.4926], ["Ga", 0.5, 0.5, 0.4926], ["Ga", 0.6667, 0.8333, 0.4926], ["Ga", 0.5, 0.0, 0.4926], ["Ga", 0.6667, 0.3333, 0.4926], ["Ga", 0.8333, 0.6667, 0.4926], ["Ga", 0.8333, 0.1667, 0.4926], ["N", 0.1667, 0.6667, 0.4788], ["N", 0.3333, 1.0, 0.4788], ["N", 0.1667, 0.1667, 0.4788], ["N", 0.3333, 0.5, 0.4788], ["N", 0.5, 0.8333, 0.4788], ["N", 0.5, 0.3333, 0.4788], ["N", 0.6667, 0.6667, 0.4788], ["N", 0.8333, 1.0, 0.4788], ["N", 0.6667, 0.1667, 0.4788], ["N", 0.8333, 0.5, 0.4788], ["N", 0.0, 0.8333, 0.4788], ["N", 1.0, 0.3333, 0.4788], ["Ga", 0.1667, 0.6667, 0.4367], ["Ga", 0.3333, 1.0, 0.4367], ["Ga", 0.1667, 0.1667, 0.4367], ["Ga", 0.3333, 0.5, 0.4367], ["Ga", 0.5, 0.8333, 0.4367], ["Ga", 0.5, 0.3333, 0.4367], ["Ga", 0.6667, 0.6667, 0.4367], ["Ga", 0.8333, 1.0, 0.4367], ["Ga", 0.6667, 0.1667, 0.4367], ["Ga", 0.8333, 0.5, 0.4367], ["Ga", 0.0, 0.8333, 0.4367], ["Ga", 1.0, 0.3333, 0.4367], ["N", 0.0, 0.5, 0.4229], ["N", 0.1667, 0.8333, 0.4229], ["N", 0.0, 0.0, 0.4229], ["N", 0.1667, 0.3333, 0.4229], ["N", 0.3333, 0.6667, 0.4229], ["N", 0.3333, 0.1667, 0.4229], ["N", 0.5, 0.5, 0.4229], ["N", 0.6667, 0.8333, 0.4229], ["N", 0.5, 0.0, 0.4229], ["N", 0.6667, 0.3333, 0.4229], ["N", 0.8333, 0.6667, 0.4229], ["N", 0.8333, 0.1667, 0.4229], ["Ga", 0.0, 0.5, 0.3807], ["Ga", 0.1667, 0.8333, 0.3807], ["Ga", 0.0, 0.0, 0.3807], ["Ga", 0.1667, 0.3333, 0.3807], ["Ga", 0.3333, 0.6667, 0.3807], ["Ga", 0.3333, 0.1667, 0.3807], ["Ga", 0.5, 0.5, 0.3807], ["Ga", 0.6667, 0.8333, 0.3807], ["Ga", 0.5, 0.0, 0.3807], ["Ga", 0.6667, 0.3333, 0.3807], ["Ga", 0.8333, 0.6667, 0.3807], ["Ga", 0.8333, 0.1667, 0.3807], ["N", 0.1667, 0.6667, 0.3669], ["N", 0.3333, 1.0, 0.3669], ["N", 0.1667, 0.1667, 0.3669], ["N", 0.3333, 0.5, 0.3669], ["N", 0.5, 0.8333, 0.3669], ["N", 0.5, 0.3333, 0.3669], ["N", 0.6667, 0.6667, 0.3669], ["N", 0.8333, 1.0, 0.3669], ["N", 0.6667, 0.1667, 0.3669], ["N", 0.8333, 0.5, 0.3669], ["N", 0.0, 0.8333, 0.3669], ["N", 1.0, 0.3333, 0.3669], ["H", 0.3333, 1.0, 0.3449], ["H", 0.1667, 0.1667, 0.3449], ["H", 0.3333, 0.5, 0.3449], ["H", 0.5, 0.8333, 0.3449], ["H", 0.6667, 0.6667, 0.3449], ["H", 0.6667, 0.1667, 0.3449], ["H", 0.8333, 0.5, 0.3449], ["H", 0.0, 0.8333, 0.3449], ["H", 1.0, 0.3333, 0.3449], ["Ga", 0.0021, 0.4947, 0.0029], ["Ga", 0.1646, 0.8208, 0.999], ["Ga", 0.0053, 0.9912, 0.9989], ["Ga", 0.1707, 0.3309, 0.9987], ["Ga", 0.3372, 0.6629, 0.0006], ["Ga", 0.3307, 0.1632, 0.0078], ["Ga", 0.4993, 0.503, 0.9994], ["Ga", 0.6662, 0.8341, 0.999], ["Ga", 0.5037, 0.9974, 0.0003], ["Ga", 0.6722, 0.3302, 0.0008], ["Ga", 0.8346, 0.661, 0.9981], ["Ga", 0.8327, 0.1625, 0.0013], ["N", 0.1702, 0.6607, 0.0149], ["N", 0.3317, 0.9944, 0.0125], ["N", 0.1644, 0.1616, 0.0151], ["N", 0.3344, 0.4963, 0.0144], ["N", 0.5, 0.8308, 0.0145], ["N", 0.5017, 0.3329, 0.0119], ["N", 0.6696, 0.6677, 0.0129], ["N", 0.8373, 0.9962, 0.0123], ["N", 0.6675, 0.1637, 0.0153], ["N", 0.8351, 0.4974, 0.0146], ["N", 0.0008, 0.8242, 0.0135], ["N", 0.0017, 0.3264, 0.0143], ["Ga", 0.1675, 0.6661, 0.0564], ["Ga", 0.3329, 0.9969, 0.0564], ["Ga", 0.1641, 0.1662, 0.0569], ["Ga", 0.3332, 0.4995, 0.056], ["Ga", 0.5002, 0.8325, 0.0562], ["Ga", 0.5022, 0.3356, 0.0564], ["Ga", 0.668, 0.6677, 0.0553], ["Ga", 0.8338, 0.9991, 0.0553], ["Ga", 0.6671, 0.1664, 0.0566], ["Ga", 0.834, 0.5008, 0.0563], ["Ga", 0.9998, 0.8317, 0.0554], ["Ga", 0.0004, 0.3322, 0.0562], ["N", 0.0, 0.5, 0.0697], ["N", 0.1667, 0.8333, 0.0697], ["N", 0.0, 0.0, 0.0697], ["N", 0.1667, 0.3333, 0.0697], ["N", 0.3333, 0.6667, 0.0697], ["N", 0.3333, 0.1667, 0.0697], ["N", 0.5, 0.5, 0.0697], ["N", 0.6667, 0.8333, 0.0697], ["N", 0.5, 0.0, 0.0697], ["N", 0.6667, 0.3333, 0.0697], ["N", 0.8333, 0.6667, 0.0697], ["N", 0.8333, 0.1667, 0.0697], ["Ga", 0.0, 0.5, 0.1119], ["Ga", 0.1667, 0.8333, 0.1119], ["Ga", 0.0, 0.0, 0.1119], ["Ga", 0.1667, 0.3333, 0.1119], ["Ga", 0.3333, 0.6667, 0.1119], ["Ga", 0.3333, 0.1667, 0.1119], ["Ga", 0.5, 0.5, 0.1119], ["Ga", 0.6667, 0.8333, 0.1119], ["Ga", 0.5, 0.0, 0.1119], ["Ga", 0.6667, 0.3333, 0.1119], ["Ga", 0.8333, 0.6667, 0.1119], ["Ga", 0.8333, 0.1667, 0.1119], ["N", 0.1667, 0.6667, 0.1257], ["N", 0.3333, 1.0, 0.1257], ["N", 0.1667, 0.1667, 0.1257], ["N", 0.3333, 0.5, 0.1257], ["N", 0.5, 0.8333, 0.1257], ["N", 0.5, 0.3333, 0.1257], ["N", 0.6667, 0.6667, 0.1257], ["N", 0.8333, 1.0, 0.1257], ["N", 0.6667, 0.1667, 0.1257], ["N", 0.8333, 0.5, 0.1257], ["N", 0.0, 0.8333, 0.1257], ["N", 1.0, 0.3333, 0.1257], ["Ga", 0.1667, 0.6667, 0.1679], ["Ga", 0.3333, 1.0, 0.1679], ["Ga", 0.1667, 0.1667, 0.1679], ["Ga", 0.3333, 0.5, 0.1679], ["Ga", 0.5, 0.8333, 0.1679], ["Ga", 0.5, 0.3333, 0.1679], ["Ga", 0.6667, 0.6667, 0.1679], ["Ga", 0.8333, 1.0, 0.1679], ["Ga", 0.6667, 0.1667, 0.1679], ["Ga", 0.8333, 0.5, 0.1679], ["Ga", 0.0, 0.8333, 0.1679], ["Ga", 1.0, 0.3333, 0.1679], ["N", 0.0, 0.5, 0.1817], ["N", 0.1667, 0.8333, 0.1817], ["N", 0.0, 0.0, 0.1817], ["N", 0.1667, 0.3333, 0.1817], ["N", 0.3333, 0.6667, 0.1817], ["N", 0.3333, 0.1667, 0.1817], ["N", 0.5, 0.5, 0.1817], ["N", 0.6667, 0.8333, 0.1817], ["N", 0.5, 0.0, 0.1817], ["N", 0.6667, 0.3333, 0.1817], ["N", 0.8333, 0.6667, 0.1817], ["N", 0.8333, 0.1667, 0.1817], ["Ga", 0.0, 0.5, 0.2238], ["Ga", 0.1667, 0.8333, 0.2238], ["Ga", 0.0, 0.0, 0.2238], ["Ga", 0.1667, 0.3333, 0.2238], ["Ga", 0.3333, 0.6667, 0.2238], ["Ga", 0.3333, 0.1667, 0.2238], ["Ga", 0.5, 0.5, 0.2238], ["Ga", 0.6667, 0.8333, 0.2238], ["Ga", 0.5, 0.0, 0.2238], ["Ga", 0.6667, 0.3333, 0.2238], ["Ga", 0.8333, 0.6667, 0.2238], ["Ga", 0.8333, 0.1667, 0.2238], ["N", 0.1667, 0.6667, 0.2376], ["N", 0.3333, 1.0, 0.2376], ["N", 0.1667, 0.1667, 0.2376], ["N", 0.3333, 0.5, 0.2376], ["N", 0.5, 0.8333, 0.2376], ["N", 0.5, 0.3333, 0.2376], ["N", 0.6667, 0.6667, 0.2376], ["N", 0.8333, 1.0, 0.2376], ["N", 0.6667, 0.1667, 0.2376], ["N", 0.8333, 0.5, 0.2376], ["N", 0.0, 0.8333, 0.2376], ["N", 1.0, 0.3333, 0.2376], ["H", 0.3333, 1.0, 0.2596], ["H", 0.1667, 0.1667, 0.2596], ["H", 0.3333, 0.5, 0.2596], ["H", 0.5, 0.8333, 0.2596], ["H", 0.6667, 0.6667, 0.2596], ["H", 0.6667, 0.1667, 0.2596], ["H", 0.8333, 0.5, 0.2596], ["H", 0.0, 0.8333, 0.2596], ["H", 1.0, 0.3333, 0.2596], ["O", 0.7793, 0.0106, 0.9111], ["O", 0.9313, 0.3032, 0.7382], ["O", 0.5588, 0.6671, 0.6745], ["Pr", 0.1282, 0.0427, 0.8571], ["Al", 0.9564, 0.6998, 0.8536], ["Pr", 0.4698, 0.1566, 0.9314], ["O", 0.175, 0.3325, 0.8008], ["O", 0.2015, 0.8535, 0.7402], ["Al", 0.4604, 0.2276, 0.8429], ["O", 0.0489, 0.9976, 0.6466], ["O", 0.1363, 0.5371, 0.7717], ["O", 0.5369, 0.3276, 0.8105], ["Al", 0.8118, 0.339, 0.6548], ["Al", 0.6587, 0.4537, 0.881], ["O", 0.2971, 0.5985, 0.6489], ["O", 0.3281, 0.5497, 0.8506], ["O", 0.8414, 0.8237, 0.6967], ["Pr", 0.4403, 0.9196, 0.738], ["Pr", 0.8671, 0.8503, 0.8028], ["O", 0.5246, 0.0204, 0.9618], ["O", 0.1141, 0.8051, 0.8706], ["O", 0.4485, 0.7028, 0.9063], ["O", 0.2907, 0.9686, 0.9128], ["O", 0.7005, 0.5508, 0.7228], ["Al", 0.1271, 0.4569, 0.6572], ["O", 0.282, 0.0191, 0.6824], ["O", 0.1387, 0.6054, 0.9101], ["Al", 0.6625, 0.013, 0.9399], ["Al", 0.4373, 0.148, 0.6996], ["Al", 0.497, 0.6537, 0.7489], ["O", 0.1217, 0.3108, 0.6419], ["O", 0.7906, 0.1759, 0.6448], ["O", 0.6914, 0.0775, 0.761], ["Pr", 0.4503, 0.4917, 0.8188], ["O", 0.1869, 0.3147, 0.9609], ["O", 0.8171, 0.1683, 0.9604], ["Al", 0.6664, 0.5578, 0.9401], ["Pr", 0.0283, 0.7829, 0.6765], ["Al", 0.9505, 0.421, 0.7089], ["O", 0.5407, 0.0804, 0.6882], ["O", 0.694, 0.3342, 0.9614], ["O", 0.5866, 0.0678, 0.9099], ["Pr", 0.1544, 0.536, 0.8218], ["Pr", 0.3504, 0.8424, 0.8816], ["Al", 0.5161, 0.6939, 0.9408], ["O", 0.1348, 0.9369, 0.8053], ["O", 0.8866, 0.2634, 0.8024], ["O", 0.2999, 0.7825, 0.8278], ["O", 0.8254, 0.6381, 0.9588], ["O", 0.5931, 0.4121, 0.9162], ["O", 0.7933, 0.3515, 0.6909], ["O", 0.16, 0.7691, 0.961], ["O", 0.0984, 0.4194, 0.6937], ["Pr", 0.0472, 0.8304, 0.9244], ["Pr", 0.6241, 0.4858, 0.6725], ["O", 0.576, 0.5359, 0.8641], ["O", 0.4018, 0.9825, 0.7862], ["Al", 0.8131, 0.2544, 0.7677], ["O", 0.8361, 0.662, 0.6466], ["O", 0.9459, 0.0786, 0.8354], ["O", 0.7776, 0.3928, 0.7715], ["O", 0.4947, 0.9743, 0.6407], ["Pr", 0.2012, 0.1959, 0.6726], ["Pr", 0.0167, 0.153, 0.9324], ["O", 0.592, 0.9347, 0.8567], ["Al", 0.3986, 0.6623, 0.683], ["Pr", 0.3507, 0.454, 0.8921], ["Pr", 0.6825, 0.7867, 0.8749], ["Al", 0.6462, 0.0328, 0.6638], ["O", 0.5176, 0.5419, 0.96], ["O", 0.6148, 0.2879, 0.8643], ["O", 0.3428, 0.2774, 0.8567], ["O", 0.9741, 0.4151, 0.8564], ["O", 0.6961, 0.9, 0.6427], ["Pr", 0.8599, 0.0442, 0.7316], ["Pr", 0.5694, 0.365, 0.7534], ["Pr", 0.1847, 0.0302, 0.757], ["O", 0.336, 0.6506, 0.9601], ["O", 0.9504, 0.6322, 0.8175], ["O", 0.6656, 0.6889, 0.9193], ["Al", 0.7858, 0.7281, 0.7297], ["O", 0.4384, 0.7458, 0.7696], ["O", 0.9295, 0.8079, 0.7532], ["O", 0.6748, 0.3506, 0.6396], ["O", 0.4439, 0.3071, 0.6964], ["O", 0.4523, 0.4901, 0.7652], ["O", 0.6747, 0.7794, 0.7452], ["O", 0.9668, 0.0707, 0.7771], ["O", 0.6337, 0.7411, 0.8171], ["Al", 0.8459, 0.3401, 0.9483], ["O", 0.3644, 0.0458, 0.8438], ["O", 0.1143, 0.1569, 0.7221], ["O", 0.9984, 0.5977, 0.712], ["O", 0.2021, 0.8188, 0.6439], ["O", 0.6336, 0.8527, 0.9596], ["Al", 0.7117, 0.8314, 0.6753], ["O", 0.3813, 0.5907, 0.7185], ["Pr", 0.7634, 0.1462, 0.8755], ["Al", 0.0012, 0.1916, 0.8058], ["Al", 0.2852, 0.9259, 0.815], ["Pr", 0.5479, 0.8989, 0.8068], ["O", 0.396, 0.3356, 0.6351], ["Al", 0.0315, 0.441, 0.8929], ["Pr", 0.7893, 0.4032, 0.8246], ["O", 0.8892, 0.814, 0.851], ["O", 0.8723, 0.3363, 0.9118], ["O", 0.0094, 0.4768, 0.9625], ["O", 0.6985, 0.966, 0.6937], ["O", 0.0369, 0.9823, 0.9608], ["O", 0.3705, 0.8025, 0.6894], ["Al", 0.3568, 0.9207, 0.6658], ["Al", 0.1706, 0.6234, 0.9474], ["O", 0.9846, 0.4718, 0.643], ["Pr", 0.1924, 0.4, 0.7462], ["Pr", 0.0226, 0.6511, 0.7596], ["O", 0.1137, 0.3382, 0.8958], ["O", 0.8341, 0.5547, 0.873], ["O", 0.4256, 0.1358, 0.7375], ["O", 0.0562, 0.017, 0.9014]]}, "structure_after_r2scan": {"lattice_angstrom": [[9.567, 5.524, 0.0], [-9.567, 5.524, 0.0], [0.0, 0.0, 46.412]], "sites_fractional": [["Ga", 0.997, 0.4999, 0.6019], ["Ga", 0.1701, 0.8355, 0.6059], ["Ga", 0.0055, 0.9995, 0.6086], ["Ga", 0.1604, 0.328, 0.6043], ["Ga", 0.3299, 0.6604, 0.6072], ["Ga", 0.3386, 0.1848, 0.6036], ["Ga", 0.482, 0.476, 0.6052], ["Ga", 0.6653, 0.8357, 0.6059], ["Ga", 0.4975, 0.9998, 0.6017], ["Ga", 0.665, 0.336, 0.601], ["Ga", 0.8331, 0.6661, 0.6076], ["Ga", 0.8287, 0.1641, 0.6049], ["N", 0.1688, 0.6666, 0.5917], ["N", 0.3318, 0.0079, 0.5916], ["N", 0.1629, 0.1647, 0.5905], ["N", 0.328, 0.4971, 0.5914], ["N", 0.4941, 0.8271, 0.5913], ["N", 0.5047, 0.334, 0.5865], ["N", 0.6576, 0.6594, 0.5947], ["N", 0.8374, 0.0005, 0.5921], ["N", 0.6655, 0.1661, 0.5895], ["N", 0.8349, 0.505, 0.5897], ["N", 0.0005, 0.8322, 0.5923], ["N", 0.9941, 0.3303, 0.5901], ["Ga", 0.1679, 0.6673, 0.5491], ["Ga", 0.3324, 0.0016, 0.549], ["Ga", 0.1652, 0.1656, 0.5489], ["Ga", 0.3328, 0.5001, 0.549], ["Ga", 0.4989, 0.8311, 0.549], ["Ga", 0.5003, 0.3334, 0.5464], ["Ga", 0.6654, 0.6649, 0.5505], ["Ga", 0.8353, 0.0006, 0.5496], ["Ga", 0.6672, 0.1669, 0.548], ["Ga", 0.8338, 0.5019, 0.5482], ["Ga", 0.9999, 0.8335, 0.55], ["Ga", 0.999, 0.3323, 0.5484], ["N", 0.0, 0.5, 0.5348], ["N", 0.1667, 0.8333, 0.5348], ["N", 0.0, 0.0, 0.5348], ["N", 0.1667, 0.3333, 0.5348], ["N", 0.3333, 0.6667, 0.5348], ["N", 0.3333, 0.1667, 0.5348], ["N", 0.5, 0.5, 0.5348], ["N", 0.6667, 0.8333, 0.5348], ["N", 0.5, 0.0, 0.5348], ["N", 0.6667, 0.3333, 0.5348], ["N", 0.8333, 0.6667, 0.5348], ["N", 0.8333, 0.1667, 0.5348], ["Ga", 0.0, 0.5, 0.4926], ["Ga", 0.1667, 0.8333, 0.4926], ["Ga", 0.0, 0.0, 0.4926], ["Ga", 0.1667, 0.3333, 0.4926], ["Ga", 0.3333, 0.6667, 0.4926], ["Ga", 0.3333, 0.1667, 0.4926], ["Ga", 0.5, 0.5, 0.4926], ["Ga", 0.6667, 0.8333, 0.4926], ["Ga", 0.5, 0.0, 0.4926], ["Ga", 0.6667, 0.3333, 0.4926], ["Ga", 0.8333, 0.6667, 0.4926], ["Ga", 0.8333, 0.1667, 0.4926], ["N", 0.1667, 0.6667, 0.4788], ["N", 0.3333, 1.0, 0.4788], ["N", 0.1667, 0.1667, 0.4788], ["N", 0.3333, 0.5, 0.4788], ["N", 0.5, 0.8333, 0.4788], ["N", 0.5, 0.3333, 0.4788], ["N", 0.6667, 0.6667, 0.4788], ["N", 0.8333, 1.0, 0.4788], ["N", 0.6667, 0.1667, 0.4788], ["N", 0.8333, 0.5, 0.4788], ["N", 0.0, 0.8333, 0.4788], ["N", 1.0, 0.3333, 0.4788], ["Ga", 0.1667, 0.6667, 0.4367], ["Ga", 0.3333, 1.0, 0.4367], ["Ga", 0.1667, 0.1667, 0.4367], ["Ga", 0.3333, 0.5, 0.4367], ["Ga", 0.5, 0.8333, 0.4367], ["Ga", 0.5, 0.3333, 0.4367], ["Ga", 0.6667, 0.6667, 0.4367], ["Ga", 0.8333, 1.0, 0.4367], ["Ga", 0.6667, 0.1667, 0.4367], ["Ga", 0.8333, 0.5, 0.4367], ["Ga", 0.0, 0.8333, 0.4367], ["Ga", 1.0, 0.3333, 0.4367], ["N", 0.0, 0.5, 0.4229], ["N", 0.1667, 0.8333, 0.4229], ["N", 0.0, 0.0, 0.4229], ["N", 0.1667, 0.3333, 0.4229], ["N", 0.3333, 0.6667, 0.4229], ["N", 0.3333, 0.1667, 0.4229], ["N", 0.5, 0.5, 0.4229], ["N", 0.6667, 0.8333, 0.4229], ["N", 0.5, 0.0, 0.4229], ["N", 0.6667, 0.3333, 0.4229], ["N", 0.8333, 0.6667, 0.4229], ["N", 0.8333, 0.1667, 0.4229], ["Ga", 0.0, 0.5, 0.3807], ["Ga", 0.1667, 0.8333, 0.3807], ["Ga", 0.0, 0.0, 0.3807], ["Ga", 0.1667, 0.3333, 0.3807], ["Ga", 0.3333, 0.6667, 0.3807], ["Ga", 0.3333, 0.1667, 0.3807], ["Ga", 0.5, 0.5, 0.3807], ["Ga", 0.6667, 0.8333, 0.3807], ["Ga", 0.5, 0.0, 0.3807], ["Ga", 0.6667, 0.3333, 0.3807], ["Ga", 0.8333, 0.6667, 0.3807], ["Ga", 0.8333, 0.1667, 0.3807], ["N", 0.1667, 0.6667, 0.3669], ["N", 0.3333, 1.0, 0.3669], ["N", 0.1667, 0.1667, 0.3669], ["N", 0.3333, 0.5, 0.3669], ["N", 0.5, 0.8333, 0.3669], ["N", 0.5, 0.3333, 0.3669], ["N", 0.6667, 0.6667, 0.3669], ["N", 0.8333, 1.0, 0.3669], ["N", 0.6667, 0.1667, 0.3669], ["N", 0.8333, 0.5, 0.3669], ["N", 0.0, 0.8333, 0.3669], ["N", 1.0, 0.3333, 0.3669], ["H", 0.3333, 1.0, 0.3449], ["H", 0.1667, 0.1667, 0.3449], ["H", 0.3333, 0.5, 0.3449], ["H", 0.5, 0.8333, 0.3449], ["H", 0.6667, 0.6667, 0.3449], ["H", 0.6667, 0.1667, 0.3449], ["H", 0.8333, 0.5, 0.3449], ["H", 0.0, 0.8333, 0.3449], ["H", 1.0, 0.3333, 0.3449], ["Ga", 0.0031, 0.4999, 0.0022], ["Ga", 0.1643, 0.8262, 0.9991], ["Ga", 0.003, 0.9955, 0.9986], ["Ga", 0.1728, 0.3358, 0.9984], ["Ga", 0.3369, 0.6676, 1.0], ["Ga", 0.3308, 0.1674, 0.0073], ["Ga", 0.5003, 0.5102, 0.999], ["Ga", 0.6669, 0.8401, 0.9983], ["Ga", 0.5046, 0.0028, 0.999], ["Ga", 0.6718, 0.3347, 0.0003], ["Ga", 0.835, 0.6663, 0.9974], ["Ga", 0.8334, 0.1688, 0.0004], ["N", 0.1704, 0.6653, 0.0146], ["N", 0.3328, 0.9988, 0.0126], ["N", 0.1643, 0.1653, 0.0148], ["N", 0.3351, 0.5019, 0.0143], ["N", 0.5002, 0.8356, 0.0139], ["N", 0.5019, 0.3383, 0.0118], ["N", 0.6711, 0.6737, 0.0128], ["N", 0.8364, 0.0021, 0.0123], ["N", 0.6684, 0.1685, 0.0149], ["N", 0.836, 0.5022, 0.0141], ["N", 0.0007, 0.8293, 0.0134], ["N", 0.0028, 0.3317, 0.0138], ["Ga", 0.1676, 0.6664, 0.0562], ["Ga", 0.3332, 0.9975, 0.056], ["Ga", 0.1639, 0.1665, 0.0566], ["Ga", 0.3333, 0.5003, 0.0558], ["Ga", 0.5002, 0.8332, 0.0556], ["Ga", 0.5023, 0.3364, 0.0561], ["Ga", 0.6684, 0.6688, 0.055], ["Ga", 0.8334, 0.9999, 0.055], ["Ga", 0.6672, 0.1667, 0.0562], ["Ga", 0.8342, 0.5015, 0.0558], ["Ga", 0.9995, 0.8321, 0.0552], ["Ga", 0.0004, 0.3327, 0.0557], ["N", 0.0, 0.5, 0.0697], ["N", 0.1667, 0.8333, 0.0697], ["N", 0.0, 0.0, 0.0697], ["N", 0.1667, 0.3333, 0.0697], ["N", 0.3333, 0.6667, 0.0697], ["N", 0.3333, 0.1667, 0.0697], ["N", 0.5, 0.5, 0.0697], ["N", 0.6667, 0.8333, 0.0697], ["N", 0.5, 0.0, 0.0697], ["N", 0.6667, 0.3333, 0.0697], ["N", 0.8333, 0.6667, 0.0697], ["N", 0.8333, 0.1667, 0.0697], ["Ga", 0.0, 0.5, 0.1119], ["Ga", 0.1667, 0.8333, 0.1119], ["Ga", 0.0, 0.0, 0.1119], ["Ga", 0.1667, 0.3333, 0.1119], ["Ga", 0.3333, 0.6667, 0.1119], ["Ga", 0.3333, 0.1667, 0.1119], ["Ga", 0.5, 0.5, 0.1119], ["Ga", 0.6667, 0.8333, 0.1119], ["Ga", 0.5, 0.0, 0.1119], ["Ga", 0.6667, 0.3333, 0.1119], ["Ga", 0.8333, 0.6667, 0.1119], ["Ga", 0.8333, 0.1667, 0.1119], ["N", 0.1667, 0.6667, 0.1257], ["N", 0.3333, 1.0, 0.1257], ["N", 0.1667, 0.1667, 0.1257], ["N", 0.3333, 0.5, 0.1257], ["N", 0.5, 0.8333, 0.1257], ["N", 0.5, 0.3333, 0.1257], ["N", 0.6667, 0.6667, 0.1257], ["N", 0.8333, 1.0, 0.1257], ["N", 0.6667, 0.1667, 0.1257], ["N", 0.8333, 0.5, 0.1257], ["N", 0.0, 0.8333, 0.1257], ["N", 1.0, 0.3333, 0.1257], ["Ga", 0.1667, 0.6667, 0.1679], ["Ga", 0.3333, 1.0, 0.1679], ["Ga", 0.1667, 0.1667, 0.1679], ["Ga", 0.3333, 0.5, 0.1679], ["Ga", 0.5, 0.8333, 0.1679], ["Ga", 0.5, 0.3333, 0.1679], ["Ga", 0.6667, 0.6667, 0.1679], ["Ga", 0.8333, 1.0, 0.1679], ["Ga", 0.6667, 0.1667, 0.1679], ["Ga", 0.8333, 0.5, 0.1679], ["Ga", 0.0, 0.8333, 0.1679], ["Ga", 1.0, 0.3333, 0.1679], ["N", 0.0, 0.5, 0.1817], ["N", 0.1667, 0.8333, 0.1817], ["N", 0.0, 0.0, 0.1817], ["N", 0.1667, 0.3333, 0.1817], ["N", 0.3333, 0.6667, 0.1817], ["N", 0.3333, 0.1667, 0.1817], ["N", 0.5, 0.5, 0.1817], ["N", 0.6667, 0.8333, 0.1817], ["N", 0.5, 0.0, 0.1817], ["N", 0.6667, 0.3333, 0.1817], ["N", 0.8333, 0.6667, 0.1817], ["N", 0.8333, 0.1667, 0.1817], ["Ga", 0.0, 0.5, 0.2238], ["Ga", 0.1667, 0.8333, 0.2238], ["Ga", 0.0, 0.0, 0.2238], ["Ga", 0.1667, 0.3333, 0.2238], ["Ga", 0.3333, 0.6667, 0.2238], ["Ga", 0.3333, 0.1667, 0.2238], ["Ga", 0.5, 0.5, 0.2238], ["Ga", 0.6667, 0.8333, 0.2238], ["Ga", 0.5, 0.0, 0.2238], ["Ga", 0.6667, 0.3333, 0.2238], ["Ga", 0.8333, 0.6667, 0.2238], ["Ga", 0.8333, 0.1667, 0.2238], ["N", 0.1667, 0.6667, 0.2376], ["N", 0.3333, 1.0, 0.2376], ["N", 0.1667, 0.1667, 0.2376], ["N", 0.3333, 0.5, 0.2376], ["N", 0.5, 0.8333, 0.2376], ["N", 0.5, 0.3333, 0.2376], ["N", 0.6667, 0.6667, 0.2376], ["N", 0.8333, 1.0, 0.2376], ["N", 0.6667, 0.1667, 0.2376], ["N", 0.8333, 0.5, 0.2376], ["N", 0.0, 0.8333, 0.2376], ["N", 1.0, 0.3333, 0.2376], ["H", 0.3333, 1.0, 0.2596], ["H", 0.1667, 0.1667, 0.2596], ["H", 0.3333, 0.5, 0.2596], ["H", 0.5, 0.8333, 0.2596], ["H", 0.6667, 0.6667, 0.2596], ["H", 0.6667, 0.1667, 0.2596], ["H", 0.8333, 0.5, 0.2596], ["H", 0.0, 0.8333, 0.2596], ["H", 1.0, 0.3333, 0.2596], ["O", 0.7884, 0.0246, 0.9095], ["O", 0.9122, 0.3149, 0.7389], ["O", 0.5577, 0.6714, 0.6779], ["Pr", 0.1246, 0.0711, 0.857], ["Al", 0.947, 0.7279, 0.853], ["Pr", 0.482, 0.1746, 0.9289], ["O", 0.1686, 0.3798, 0.8021], ["O", 0.1614, 0.8613, 0.7341], ["Al", 0.4478, 0.26, 0.8418], ["O", 0.05, 0.0106, 0.6475], ["O", 0.1065, 0.5651, 0.7695], ["O", 0.5229, 0.3587, 0.8096], ["Al", 0.8069, 0.3451, 0.654], ["Al", 0.6463, 0.479, 0.8805], ["O", 0.2956, 0.6051, 0.6496], ["O", 0.3155, 0.5908, 0.8511], ["O", 0.8313, 0.8183, 0.6975], ["Pr", 0.4002, 0.9211, 0.7372], ["Pr", 0.8639, 0.8955, 0.8046], ["O", 0.5302, 0.0354, 0.9609], ["O", 0.1054, 0.8271, 0.8704], ["O", 0.4491, 0.7272, 0.9061], ["O", 0.3001, 0.9701, 0.9142], ["O", 0.7102, 0.574, 0.7323], ["Al", 0.1231, 0.4665, 0.6583], ["O", 0.289, 0.0405, 0.6813], ["O", 0.1403, 0.6235, 0.9091], ["Al", 0.6689, 0.0288, 0.9387], ["Al", 0.4461, 0.1697, 0.699], ["Al", 0.479, 0.671, 0.7492], ["O", 0.1211, 0.3212, 0.6433], ["O", 0.7883, 0.1829, 0.6446], ["O", 0.6799, 0.0893, 0.7649], ["Pr", 0.434, 0.5227, 0.8184], ["O", 0.196, 0.3256, 0.9608], ["O", 0.8231, 0.1828, 0.9592], ["Al", 0.6652, 0.5763, 0.9394], ["Pr", 0.0408, 0.8161, 0.6788], ["Al", 0.9365, 0.4323, 0.7087], ["O", 0.5362, 0.0828, 0.6899], ["O", 0.6924, 0.3421, 0.961], ["O", 0.6035, 0.091, 0.909], ["Pr", 0.1398, 0.5749, 0.8197], ["Pr", 0.348, 0.852, 0.88], ["Al", 0.518, 0.7115, 0.9401], ["O", 0.117, 0.9633, 0.8067], ["O", 0.8748, 0.2905, 0.8042], ["O", 0.2942, 0.8166, 0.8275], ["O", 0.8236, 0.6489, 0.9581], ["O", 0.5873, 0.4293, 0.9158], ["O", 0.7805, 0.3567, 0.69], ["O", 0.1548, 0.779, 0.961], ["O", 0.0876, 0.4361, 0.6949], ["Pr", 0.0629, 0.8569, 0.9233], ["Pr", 0.6725, 0.5181, 0.6799], ["O", 0.5597, 0.5582, 0.8638], ["O", 0.3668, 0.9986, 0.7835], ["Al", 0.7978, 0.2698, 0.7694], ["O", 0.8463, 0.6784, 0.6472], ["O", 0.945, 0.1165, 0.8374], ["O", 0.7567, 0.4037, 0.7726], ["O", 0.4974, 0.9919, 0.6408], ["Pr", 0.2095, 0.2131, 0.673], ["Pr", 0.0215, 0.1687, 0.9321], ["O", 0.5914, 0.9641, 0.855], ["Al", 0.3968, 0.6707, 0.6835], ["Pr", 0.3353, 0.4792, 0.89], ["Pr", 0.6678, 0.8058, 0.8737], ["Al", 0.6458, 0.0409, 0.6642], ["O", 0.5206, 0.5624, 0.9604], ["O", 0.6015, 0.3159, 0.8628], ["O", 0.3274, 0.3089, 0.8544], ["O", 0.9678, 0.4417, 0.8555], ["O", 0.6827, 0.8983, 0.6432], ["Pr", 0.8521, 0.0654, 0.7335], ["Pr", 0.5441, 0.3748, 0.7567], ["Pr", 0.1699, 0.0445, 0.7569], ["O", 0.3347, 0.6628, 0.9595], ["O", 0.9424, 0.6586, 0.8169], ["O", 0.6622, 0.7049, 0.9183], ["Al", 0.7709, 0.7515, 0.7325], ["O", 0.415, 0.7592, 0.7697], ["O", 0.9131, 0.8474, 0.756], ["O", 0.6744, 0.3681, 0.64], ["O", 0.4625, 0.3327, 0.6949], ["O", 0.4337, 0.5082, 0.7659], ["O", 0.653, 0.8017, 0.7432], ["O", 0.9717, 0.1148, 0.779], ["O", 0.6236, 0.7694, 0.8161], ["Al", 0.8458, 0.3541, 0.9473], ["O", 0.3503, 0.0787, 0.8424], ["O", 0.1103, 0.1788, 0.723], ["O", 0.9655, 0.6039, 0.7094], ["O", 0.2029, 0.8304, 0.6447], ["O", 0.6377, 0.8688, 0.9591], ["Al", 0.7079, 0.8383, 0.6762], ["O", 0.3626, 0.5998, 0.7191], ["Pr", 0.7806, 0.1686, 0.8742], ["Al", 0.9996, 0.2317, 0.8078], ["Al", 0.2685, 0.9529, 0.8149], ["Pr", 0.5318, 0.9232, 0.8055], ["O", 0.3766, 0.3235, 0.6336], ["Al", 0.0239, 0.4617, 0.8918], ["Pr", 0.7781, 0.4284, 0.8253], ["O", 0.8851, 0.8477, 0.8524], ["O", 0.8645, 0.3604, 0.9106], ["O", 0.0112, 0.4874, 0.9617], ["O", 0.7125, 0.9851, 0.6929], ["O", 0.0234, 0.989, 0.9603], ["O", 0.3694, 0.8126, 0.6891], ["Al", 0.3605, 0.9358, 0.6659], ["Al", 0.1703, 0.6384, 0.9466], ["O", 0.9803, 0.4751, 0.6427], ["Pr", 0.1752, 0.4208, 0.7471], ["Pr", 0.9732, 0.6568, 0.7573], ["O", 0.095, 0.3486, 0.895], ["O", 0.8201, 0.5803, 0.871], ["O", 0.4114, 0.1501, 0.7364], ["O", 0.1112, 0.0697, 0.904]]}, "definitions": "The barrier for holes is the channel's valence edge less the insulator's, and that for electrons is the insulator's conduction edge less the channel's. By our own rule, the glass's valence edge passes over one filled level for every 20 anions, which in oxides usually puts it 0.2 to 0.7 eV under the highest, and with nitrogen can put it further. Its conduction edge passes over up to as many empty levels that are spread over fewer than ten atoms.", "run_times": ["r²SCAN and HSE06 on the channel's crystal in our DFT code (4 atoms): 11 s on 16 vCPUs (Intel Xeon).", "melt, quench and vibrations of the glass with PET-MAD, 6 runs (105 atoms): 2,364 to 2,852 s each on 4 vCPUs (AMD EPYC).", "r²SCAN relaxation of the glass in our DFT code, 6 runs (105 atoms): 169 to 544 s each on 16 vCPUs (AMD EPYC, Intel Xeon).", "levels of the glass in our DFT code, once with HSE06 and twice with dielectric-dependent PBE0, 6 runs (105 atoms): 219 to 388 s each on 16 vCPUs (AMD EPYC, Intel Xeon).", "melt and quench of the insulator on the channel with PET-MAD, 10 runs (287 atoms): 697 to 2,554 s each on 16 vCPUs (AMD EPYC, Intel Xeon).", "r²SCAN relaxation of the stack in our DFT code, 10 runs (377 atoms): 409 to 869 s each on 16 vCPUs (AMD EPYC)."]}